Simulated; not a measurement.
{"formula": "Sc4Co3In", "space_group": "P4/mmm", "property": "plasma frequency and Fermi velocity", "method": {"name": "r²SCAN", "program": "The DFT code and BoltzTraP2 26.3.1", "known_error": "In our tests on 28 metals, its plasma frequencies missed the measured ones by 13% in the median and were mostly too high, most of all in the magnets Fe and FeSn, at 1.7 and 2.6 times the measured."}, "notes": ["BoltzTraP2 interpolated the bands from 363 irreducible k-points. The sums over the Fermi surface are at 300 K, without spin–orbit coupling. The plasma frequency is Drude's, unscreened. All electrons are taken to have one mean free path λ, which isn't calculated. Correlations that make electrons heavier are left out.", "These are the figures of the magnetic order that is given, and can change much with that order.", "The remaining notes are on the crystal's structure and ground state.", "r²SCAN puts the magnetic metals Cr, Fe and Co too low in energy beside many of their compounds, so one that has been made can seem unstable, most of all where that element is among its competing phases.", "r²SCAN can give a metal moments that are too large, or that the real one lacks, and can choose the wrong order."], "structure": {"cell": {"a": 3.199, "c": 13.564}, "sites": [["Sc", "2g", 0, 0, 0.1147], ["Sc", "2g", 0, 0, 0.3414], ["Co", "1c", 0.5, 0.5, 0], ["Co", "2h", 0.5, 0.5, 0.2353], ["In", "1d", 0.5, 0.5, 0.5]], "relaxed_in": "r²SCAN", "starting_structure": "a guess, made by putting other elements into another crystal's structure, and relaxing or resizing it with learned potentials"}, "values": {"plasma_frequency_eV": 3.63, "rms_fermi_velocity_1e5_m_per_s": 5.49, "resistivity_times_mean_free_path_1e-16_ohm_m2": 22.3, "lowest_plasma_frequency_eV": 2.86, "highest_plasma_frequency_eV": 3.96, "resistivity_times_mean_free_path_along_best_axis_1e-16_ohm_m2": 18.2, "resistivity_times_mean_free_path_along_worst_axis_1e-16_ohm_m2": 41.1, "spin_polarisation_of_current_percent": 79}, "ground_state": {"method": "r²SCAN", "program": "dft", "energy_above_hull_meV_per_atom": 1, "magnetic_order": "ferromagnetic"}, "notes_on_the_results": {"notes": ["The plasma frequency is 3.96 eV in the ab plane and 2.86 along c, with a root mean square of 3.63.", "The resistivity times λ is 18.2 × 10⁻¹⁶ Ω m² in the ab plane and 41.1 along c, with a harmonic mean of 22.3.", "The mean plasma frequency is 3.43 eV for the majority spin and 1.19 eV for the minority spin, which add in squares. In these sums the two spins have 0.21 and 0.08 states per eV and atom, with root-mean-square velocities of 6.08 and 3.45 × 10⁵ m/s. With one relaxation time, the current's spin polarisation is 79%, in favour of the majority spin."]}, "run_times": {"this_property": ["r²SCAN single point with band energies, 5 runs (8 atoms, 676 k-points, spin-polarised): from 12 s (bands at 70 k-points) to 31 s (bands at 320 k-points) on 16 vCPUs (AMD EPYC), summing to 1.8 min.", "BoltzTraP2, band interpolation and Boltzmann transport, 3 runs (8 atoms, 10 bands): from 11 s (156 irreducible k-points) to 16 s (363 irreducible k-points) on 4 vCPUs (AMD EPYC), summing to 41 s.", "Together these used 31 vCPU-minutes."]}}